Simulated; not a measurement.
{"formula": "Ba2InTaO6", "space_group": "Fm-3m", "property": "point defect", "of": {"defect": "F on O's site"}, "method": {"name": "HSE06 supercell at one k-point, with the atoms held where r²SCAN left them after a search in PBEsol, and corrected for its size", "program": "VASP 6.6.1, with our DFT code for the band gap and the permittivities, and pydefect 0.10.1 for the correction"}, "notes": ["Only the nearest neighbours are listed, so longer bonds may be left out.", "In such a compound of Ta, HSE06's gap may be too wide as well as too narrow, and the levels' depths err with it.", "The remaining notes are on the crystal's structure and ground state.", "In a wide-gap oxide of Ti, V, Nb, Ta, Mo or W, the gap in r²SCAN is typically 0 to 15% below the measured edge of absorption, by our tests."], "caution": "Some of these results are doubtful; see the notes after them.", "values": {"host_band_gap_eV": 5.88, "stable_charges": [1, -1], "further_charges_may_be_stable": true, "transition_levels": [{"charges": "+1/-1", "above_valence_band_eV": 4.9, "below_conduction_band_eV": 0.98}]}, "structure": {"cell": {"a": 8.305}, "sites": [["Ba", "8c", 0.25, 0.25, 0.25], ["In", "4a", 0, 0, 0], ["Ta", "4b", 0.5, 0.5, 0.5], ["O", "24e", 0.2604, 0, 0]], "relaxed_in": "r²SCAN", "starting_structure": "a calculated one from the Materials Project"}, "ground_state": {"method": "r²SCAN", "program": "our DFT code", "energy_above_hull_meV_per_atom": 0, "magnetic_order": "none"}, "notes_on_the_results": {"notes": ["Charges from +1 to −3 were calculated, in a supercell of 60 atoms whose images lie 10.2 Å apart. There, at one mean-value k-point, away from Γ, VASP relaxed 17 defect structures with PBEsol, and then, with r²SCAN, the best at each charge that the defect held. A relaxation stops, often at its first step in the second functional, once it is predicted to gain under 4 meV more in the first or 8 meV in the second, and that gain is counted. One that runs out of steps may have up to 50 meV left. The size correction (after Kumagai and Oba) uses a static permittivity of 26.", "VASP then ran HSE06 on five of the defect's structures and on the perfect cell, with the atoms held. Those are the states that were stable in r²SCAN or might become so, and the hybrid hasn't tested any other charge. The valence-band top is the perfect cell's highest level, moved by r²SCAN's step from its k-point to the true top, and the gap of 5.9 eV is HSE06's by our DFT code. These values leave out spin–orbit coupling, which narrows the ground state's gap by 0.05 eV.", "The study in r²SCAN has these doubts. A charge more negative than −1 would be unusual for this defect, and isn't counted. Its last electrons may be trapped on the host's atoms beside it. By this method an electron also traps itself in the perfect crystal, by 0.62 eV, so no more than the rest of its depth binds it to the defect. Whether a charge more negative than 0 is stable isn't known, since that turns on an energy that this method can't give. The hybrid ran only on its structures, so a level beside a charge of −3 isn't settled here either.", "As the Fermi level rises through the gap, the defect's charge seems to go from +1 to −1, then −3. (+1/−1) lies 4.90 eV above the valence-band top and 0.98 eV below the conduction-band bottom. It takes more than one electron at once (negative U), and there the charge 0 lies 0.29 eV higher. (−1/−3) isn't settled, and came out 5.00 eV above the valence-band top and 0.88 eV below the conduction-band bottom. It takes more than one electron at once (negative U), and there the charge −2 lies 0.30 eV higher.", "Counting from the valence-band top, the study from r²SCAN's energies, in the same gap, has (+1/0) at 4.82 eV; (0/−3) at 5.09 eV. That study's energy at a charge of 0 isn't plain r²SCAN's, whose self-interaction tends to spread a carrier. The trapped electron's energy is taken from its orbital, as calculated in the same structure without that carrier. Not all of that study's levels are settled.", "At a charge of +1, it has 1 Ta at 2.21 Å, 1 In at 2.25 Å and 4 Ba at 2.91 to 3.03 Å, where O had 1 Ta at 1.99 Å, 1 In at 2.16 Å and 4 Ba at 2.94 Å. At a charge of −1, it has 1 Ta at 2.07 Å, 1 O at 2.39 Å and 2 Ba at 2.51 Å, where O had 1 Ta at 1.99 Å and 1 In at 2.16 Å (of which 1 In is now 2.61 Å away), and lies 1.3 Å off the site, and one O atom has moved 0.7 Å away from the defect's site. At a charge of −3, it has 1 Ta at 2.06 Å, 1 O at 2.41 Å and 2 Ba at 2.50 Å, where O had 1 Ta at 1.99 Å and 1 In at 2.16 Å (of which 1 In is now 2.65 Å away), and lies 1.4 Å off the site, and one O atom has moved 1.3 Å towards the defect's site.", "With self-interaction taken out, the study in r²SCAN traps an electron 1.06 eV from the conduction-band bottom, at a charge of 0. Methods can differ by half an eV or more on such a carrier, even on one structure.", "At a charge of −3 at least one starting structure didn't settle, or rearranged the whole cell, and is left out."], "on_the_method": {"known_error": "Twenty donors' levels were 0.13 eV from measured ones on average, but the eight deeper than 0.1 eV were 0.3 off and the worst 1.2."}}, "run_times": {"this_property": ["Our DFT code, HSE06 single point with band energies (10 atoms, 4×4×4 k-mesh, bands at 1 k-point): 33 s on 16 vCPUs (Intel Xeon).", "Our DFT code, r²SCAN single point with band energies (10 atoms, 5×5×5 k-mesh, bands at 4 k-points): 6 s on 4 vCPUs (Intel Xeon).", "Our DFT code, r²SCAN DFPT Γ-point phonons, permittivity and Born charges with their ground state (10 atoms, 4×4×4 k-mesh, further k-points of its own for the field's response): 30 s on 4 vCPUs (AMD EPYC).", "pydefect, finite-size charge corrections, 26 runs: 1 to 4 s each on 4 vCPUs, summing to 58 s.", "Its runs, timed or not, include those on the perfect crystal, and the semilocal search for the defect's structures."]}}